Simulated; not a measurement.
{"formula": "Ba3GeO5", "space_group": "I4/mcm", "property": "infrared spectrum", "method": {"name": "r²SCAN, from the harmonic vibrations at Γ and the Born charges", "program": "dft", "known_error": "In our tests of r²SCAN on 200 measured infrared and Raman lines of 41 crystals, half of the frequencies were within 1.6% and nine in ten within 7%, soft ones worst, but no intensity was compared with a measurement."}, "notes": ["By symmetry, the optical modes are 3A1g + 2B1g + 4B2g + 6Eg, seen in Raman spectra alone; 5A2u + 8Eu, seen in infrared spectra alone; and 2A1u + 3A2g + 3B1u + B2u, seen in neither.", "The lines are at their harmonic, transverse frequencies, and a negative one is imaginary. Stability away from Γ wasn't calculated. Only some are described one by one, mostly the strongest. Intensities are areas, averaged over directions and for a mole of the formula as it's written. A relative one has the largest as 100, and is null where symmetry forbids the line. Brackets give the direction of the field that is absorbed. Only the main shares of the kinetic energy are given. A line with no motion named may still stretch bonds.", "The remaining notes are on the crystal's structure and ground state.", "The gap in r²SCAN is typically 20 to 30% too narrow, by our tests."], "caution": "Some of these results are doubtful; see the notes after them.", "structure": {"cell": {"a": 7.316, "c": 11.639}, "sites": [["Ba", "4a", 0, 0, 0.25], ["Ba", "8h", 0.1819, 0.6819, 0], ["Ge", "4b", 0, 0.5, 0.25], ["O", "4c", 0, 0, 0], ["O", "16l", 0.1348, 0.6348, 0.3424]], "relaxed_in": "r²SCAN", "starting_structure": "a calculated one from the Materials Project"}, "values": {"infrared_active_lines": 13, "strongest_line_cm-1": null, "as_calculated_for_the_unstable_structure": {"strongest_line_cm-1": 712, "its_intensity_km_per_mol": 1110, "total_intensity_km_per_mol": 5585, "highest_polar_longitudinal_frequency_cm-1": 774, "lines": [{"frequency_cm-1": -37, "symmetry": "A2u (∥ c)", "relative_intensity": 33, "raman_active": false, "kinetic_energy": "Ba 54%, O 44%"}, {"frequency_cm-1": 116, "symmetry": "Eu (⊥ c)", "relative_intensity": 35, "raman_active": false, "kinetic_energy": "Ba 49%, O 37%"}, {"frequency_cm-1": 135, "symmetry": "Eu (⊥ c)", "relative_intensity": 40, "raman_active": false, "kinetic_energy": "Ba 72%, O 19%"}, {"frequency_cm-1": 163, "symmetry": "A2u (∥ c)", "relative_intensity": 29, "raman_active": false, "kinetic_energy": "Ba 50%, O 49%"}, {"frequency_cm-1": 240, "symmetry": "Eu (⊥ c)", "relative_intensity": 83, "raman_active": false, "kinetic_energy": "O 96%"}, {"frequency_cm-1": 305, "symmetry": "Eu (⊥ c)", "relative_intensity": 35, "raman_active": false, "kinetic_energy": "O 81%, Ge 18%"}, {"frequency_cm-1": 346, "symmetry": "A2u (∥ c)", "relative_intensity": 22, "raman_active": false, "kinetic_energy": "O 62%, Ge 36%", "motion": "bends GeO₄ groups"}, {"frequency_cm-1": 712, "symmetry": "Eu (⊥ c)", "relative_intensity": 100, "raman_active": false, "kinetic_energy": "O 84%, Ge 16%", "motion": "stretches Ge–O antisymmetrically"}, {"frequency_cm-1": 719, "symmetry": "A2u (∥ c)", "relative_intensity": 69, "raman_active": false, "kinetic_energy": "O 81%, Ge 19%", "motion": "stretches Ge–O antisymmetrically"}, {"frequency_cm-1": 754, "symmetry": "B1u", "relative_intensity": null, "raman_active": false, "kinetic_energy": "O 100%", "motion": "stretches Ge–O symmetrically"}], "all_absorbing_lines_cm-1": [-37, 74, 106, 116, 135, 154, 163, 240, 305, 346, 366, 712, 719], "their_relative_intensities": [33, 9, 12, 35, 40, 19, 29, 83, 35, 22, 16, 100, 69]}}, "ground_state": {"method": "r²SCAN", "program": "dft", "energy_above_hull_meV_per_atom": 0, "magnetic_order": "none"}, "notes_on_the_results": {"notes": ["The second strongest line, at 240 cm⁻¹, is 83% as strong as the strongest, so a small error could make them change places. No line or strength counts as a value, since the structure is unstable.", "The Born charges, as means over directions and each element's atoms, are 2.72 for Ba, 3.00 for Ge and −2.23 for O.", "An imaginary frequency means that in r²SCAN the crystal would distort along that vibration. Moving the atoms along the vibration at 37i cm⁻¹ would lower the space group to I4cm."]}, "run_times": {"this_property": ["r²SCAN DFPT Γ-point phonons, permittivity and Born charges with their ground state (18 atoms, 32 k-points, 64-point k-mesh for the field's response in a reduced basis): 2.6 min on 16 vCPUs (AMD EPYC).", "r²SCAN DFPT Γ-point phonons with their ground state (18 atoms, 5×5×5 k-mesh): 4.8 min on 16 vCPUs (AMD EPYC).", "Together these used 2.0 vCPU-hours."]}}